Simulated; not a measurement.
{"material": "amorphous SiO₂/largely crystalline HfO₂ with an oxide layer of 50% Dy and 50% V", "family": "dipole layers between amorphous silica and largely crystalline hafnia", "design": {"dopant": "Dy", "codopant": "V", "share": 50}, "added_cations_1e14_per_cm2": {"Dy": 3.63, "V": 3.63}, "method": "Learned potentials made this structure. NEP89 quenched the two films, and PET-MAD relaxed them, and then, with every mass set to 25 u, melted the middle of the stack at 5000 K, held it at 3200 K for 4.5 ps, cooled it to 1400 K in 9 ps and then to 100 K, and relaxed it. r²SCAN in our DFT code at 500 eV (PAW, Γ point, dipole correction) then relaxed it for up to 12 steps, towards 0.12 eV/Å. Atoms tagged 0 stayed where the potentials put them, and those tagged 2 moved as one body. The undoped stacks' and crystalline oxides' values were calculated beforehand in our DFT code, with the same PAW files. A threshold shift is the vacuum step of a blank, which is the same stack with a layer of HfO₂, less this stack's. The learned potential is poor for open 4f shells, so it melted Y in place of Dy, and only the DFT relaxation tells the two apart. There Dy is trivalent, with its 4f electrons held in the core, so their levels are left out of the gap.", "check_against_measurements": "This method missed its check: for six elements, differences between mean shifts were 0.32 V off, where 0.25 was allowed and predicting no change gives 0.44. That supports a large change's direction, and not its size. The other quantities are unchecked. Measured with Dy alone, in other stacks: about −0.25 V from a 1 nm cap, of which an unknown share reached the interface (Van Elshocht et al., Journal of Vacuum Science and Technology B 27, 209, 2009). No measured shift was compared for V.", "limits": "There is no silicon channel, gate metal or fixed charge, and the layer was put at the interface by hand. The potentials have no explicit long-range electrostatics. PET-MAD's energies favour large dipoles more than r²SCAN's do, so it probably exaggerates differences between layers. The slab's free faces can set its gap. The melt's height is fixed by an assumed volume for each oxide, which the added thickness mostly repeats.", "note": "This is one small glass. Its step scatters from glass to glass by 0.6 to 1.2 V, depending on the layer, so only the mean of many is a prediction. A state's shares are as our DFT code divides it among the atoms, and another division would give other shares.", "caution": "Some of these results are doubtful; see the notes after them.", "zero_of_the_shifts": "The blank only adds HfO₂ to HfO₂, which should shift nothing, yet its vacuum step lies 0.26 ± 0.05 V from that of the stack with no layer, for an unknown cause. So the zero of these shifts is unsure by about that much, and those from the blank were mostly more negative than the measured ones.", "threshold_shift_of_all_cells_V": {"mean": -0.297, "standard_error": 0.083, "cells": 126, "mean_from_the_stack_with_no_layer": -0.037}, "r2SCAN": {"vacuum_step_hafnia_less_silica_eV": 1.831, "slab_gap_eV": 1.512, "highest_filled_state_shares": {"O": 0.95, "Si": 0.0, "Hf": 0.05, "V": 0.0, "Dy": 0.0}, "lowest_empty_state_shares": {"O": 0.55, "Si": 0.45, "Hf": 0.0, "V": 0.0, "Dy": 0.0}, "threshold_shift_V": -3.471, "largest_force_left_eV_per_angstrom": 0.114, "dopants": {"Dy": {"effective_coordination_number": 5.04, "oxygen_bond_angstrom": 2.241, "share_of_its_oxygens_on_Si": 0.1, "share_of_its_oxygens_on_Hf": 0.71}, "V": {"effective_coordination_number": 4.0, "oxygen_bond_angstrom": 1.721, "share_of_its_oxygens_on_Si": 0.29, "share_of_its_oxygens_on_Hf": 0.47}}, "Si_O_Si_bridges": 42, "oxygens_on_one_Si": 11, "O_O_bonds": 0}, "HSE06_on_that_structure": {"vacuum_step_hafnia_less_silica_eV": 1.84, "slab_gap_eV": 2.467}, "structure_from_the_learned_potentials": {"cell_angstrom": [10.5, 10.5, 30.0], "elements": "O O Si O Si O Si O O O O Si O Si O O Si O O O O O O Si O O O O Si O O O Si Si Si O O Si O O Si O Si O O Si Si O O Si O Si Si O Si Si O O O O O O O O O O O Si O O Si Si O O Hf Hf O O O Hf Hf O O O O Hf Hf O Hf O Hf Hf O O O O O O O Hf Hf O O O O O O O O O Hf Hf O O O Hf Hf O O Hf O Hf O O O O Hf O Hf Hf O Hf Hf O O O O O Hf O Hf O O O O O O O V V O O O O Dy O Dy O V O O O O Dy Dy O V O", "tags": "000011001110110101010000001100001000010110110011101011110100011001001010111221221112122122212111212211112111122112121222212221112221122212121221111111111111111111111111", "positions_angstrom": [[2.664, 7.051, 7.677], [5.564, 3.476, 8.148], [6.219, 0.589, 7.178], [2.446, 10.055, 9.088], [2.75, 5.992, 14.788], [6.356, 9.412, 10.114], [6.163, 3.412, 6.648], [1.375, 8.033, 5.644], [5.972, 6.149, 14.361], [6.755, 6.796, 10.244], [9.999, 7.94, 12.209], [8.824, 4.387, 7.466], [3.012, 4.353, 14.942], [5.228, 2.409, 11.487], [7.292, 1.156, 8.29], [0.493, 5.521, 11.347], [5.41, 6.345, 6.154], [4.22, 7.433, 9.843], [6.736, 7.254, 5.845], [8.081, 1.018, 10.832], [0.376, 8.959, 7.895], [8.032, 5.595, 8.146], [9.531, 3.603, 8.706], [0.558, 3.048, 8.728], [3.46, 4.846, 8.726], [6.916, 9.828, 6.444], [6.701, 2.997, 11.913], [5.524, 1.282, 10.332], [0.179, 8.973, 6.297], [4.008, 6.889, 5.46], [3.392, 2.081, 8.748], [5.607, 4.732, 5.83], [0.339, 3.901, 11.521], [7.649, 8.38, 6.636], [3.836, 6.4, 8.604], [9.908, 4.815, 6.325], [5.872, 1.86, 6.181], [9.728, 8.359, 13.78], [5.21, 6.528, 7.753], [1.26, 7.86, 10.233], [8.159, 2.323, 11.852], [7.77, 8.082, 8.246], [5.664, 7.959, 10.616], [9.394, 6.916, 9.885], [9.162, 8.438, 5.998], [3.307, 0.58, 8.126], [7.96, 6.808, 9.187], [8.647, 9.602, 13.912], [9.282, 3.433, 11.502], [0.934, 4.253, 6.22], [1.072, 3.457, 12.864], [4.21, 3.451, 9.012], [6.85, 0.506, 9.867], [5.427, 7.934, 12.203], [1.518, 8.764, 8.98], [5.101, 7.344, 13.743], [0.987, 2.714, 5.598], [4.477, 3.555, 10.608], [1.383, 4.032, 7.749], [1.86, 5.415, 5.586], [4.829, 0.07, 7.874], [1.055, 3.134, 10.251], [3.563, 6.717, 13.593], [2.594, 0.757, 6.671], [7.766, 3.491, 6.666], [8.569, 1.82, 13.352], [0.278, 0.039, 5.79], [2.464, 6.873, 6.057], [2.922, 9.678, 15.408], [0.528, 1.597, 7.98], [0.008, 7.016, 11.022], [1.073, 1.298, 6.45], [0.581, 0.185, 16.522], [1.175, 5.928, 14.414], [8.578, 5.045, 20.403], [2.493, 8.7, 24.119], [1.023, 8.703, 22.726], [10.0, 0.035, 20.823], [8.994, 8.711, 22.518], [2.495, 1.698, 24.119], [9.138, 8.719, 20.255], [4.505, 2.228, 16.002], [4.675, 1.924, 18.677], [1.347, 10.451, 24.54], [5.161, 9.686, 18.026], [2.494, 5.196, 24.117], [10.411, 3.449, 23.004], [3.075, 6.748, 16.201], [7.748, 5.202, 24.103], [3.792, 6.949, 24.489], [5.157, 6.95, 23.013], [3.603, 1.633, 20.458], [3.791, 10.449, 24.494], [10.317, 3.557, 20.86], [7.153, 8.858, 19.73], [6.476, 0.543, 14.671], [8.994, 1.7, 22.521], [5.14, 7.004, 20.95], [1.026, 5.199, 22.72], [5.155, 10.45, 23.016], [10.295, 5.988, 15.83], [0.62, 8.987, 14.305], [3.751, 7.455, 18.773], [0.459, 7.781, 16.624], [3.74, 8.704, 22.533], [9.256, 9.684, 18.434], [9.478, 6.822, 20.708], [5.033, 3.369, 20.83], [2.545, 3.31, 20.182], [6.269, 8.702, 22.72], [5.158, 3.449, 23.013], [6.382, 3.204, 19.269], [10.389, 1.91, 18.631], [6.272, 1.698, 22.727], [2.219, 9.155, 17.638], [10.413, 6.951, 23.002], [1.705, 7.197, 18.317], [9.044, 6.954, 24.471], [6.601, 10.448, 24.538], [7.746, 8.702, 24.105], [8.997, 5.202, 22.518], [1.031, 3.968, 19.068], [1.347, 3.45, 24.54], [9.043, 10.453, 24.482], [3.743, 1.697, 22.533], [2.173, 0.501, 19.841], [0.772, 10.338, 18.646], [7.722, 3.237, 20.83], [7.749, 1.699, 24.109], [10.409, 10.453, 23.006], [3.792, 3.446, 24.489], [5.138, 8.717, 19.911], [9.179, 1.872, 20.343], [6.272, 5.202, 22.719], [6.602, 3.454, 24.534], [1.35, 6.948, 24.534], [1.839, 5.734, 19.76], [9.042, 3.452, 24.474], [4.371, 8.308, 16.759], [3.743, 5.196, 22.533], [8.998, 3.116, 17.024], [1.025, 1.702, 22.724], [6.603, 6.952, 24.533], [6.025, 7.342, 17.041], [2.268, 3.017, 17.557], [7.054, 3.249, 17.268], [0.173, 3.537, 15.591], [8.573, 1.12, 16.134], [3.944, 2.928, 17.412], [1.57, 3.336, 14.568], [5.043, 8.648, 14.734], [6.877, 5.173, 19.389], [0.626, 8.425, 19.502], [4.419, 1.775, 12.678], [7.299, 10.242, 17.853], [8.608, 4.925, 16.153], [6.436, 5.412, 16.356], [9.354, 4.207, 18.696], [8.102, 0.635, 14.546], [7.589, 1.448, 19.125], [4.897, 10.469, 20.862], [0.824, 5.439, 17.524], [4.696, 4.43, 17.901], [3.947, 5.341, 20.2], [4.216, 0.676, 14.472], [2.134, 1.827, 14.65], [1.322, 9.334, 15.927], [9.156, 7.14, 14.605]]}, "structure_after_r2SCAN": {"cell_angstrom": [10.5, 10.5, 30.0], "elements": "O O Si O Si O Si O O O O Si O Si O O Si O O O O O O Si O O O O Si O O O Si Si Si O O Si O O Si O Si O O Si Si O O Si O Si Si O Si Si O O O O O O O O O O O Si O O Si Si O O Hf Hf O O O Hf Hf O O O O Hf Hf O Hf O Hf Hf O O O O O O O Hf Hf O O O O O O O O O Hf Hf O O O Hf Hf O O Hf O Hf O O O O Hf O Hf Hf O Hf Hf O O O O O Hf O Hf O O O O O O O V V O O O O Dy O Dy O V O O O O Dy Dy O V O", "tags": "000011001110110101010000001100001000010110110011101011110100011001001010111221221112122122212111212211112111122112121222212221112221122212121221111111111111111111111111", "positions_angstrom": [[2.664, 7.051, 7.677], [5.564, 3.476, 8.148], [6.219, 0.589, 7.178], [2.446, 10.055, 9.088], [2.808, 5.968, 14.694], [6.378, 9.424, 10.085], [6.163, 3.412, 6.648], [1.375, 8.033, 5.644], [6.056, 6.13, 14.307], [6.776, 6.799, 10.228], [9.996, 7.893, 12.149], [8.824, 4.387, 7.466], [3.074, 4.323, 14.818], [5.239, 2.407, 11.473], [7.292, 1.156, 8.29], [0.551, 5.487, 11.265], [5.41, 6.345, 6.154], [4.242, 7.445, 9.819], [6.736, 7.254, 5.845], [8.118, 1.042, 10.8], [0.376, 8.959, 7.895], [8.032, 5.595, 8.146], [9.531, 3.603, 8.706], [0.558, 3.048, 8.728], [3.46, 4.846, 8.726], [6.916, 9.828, 6.444], [6.715, 2.962, 11.929], [5.553, 1.306, 10.29], [0.179, 8.973, 6.297], [4.008, 6.889, 5.46], [3.392, 2.081, 8.748], [5.607, 4.732, 5.83], [0.36, 3.879, 11.499], [7.649, 8.38, 6.636], [3.836, 6.4, 8.604], [9.908, 4.815, 6.325], [5.872, 1.86, 6.181], [9.755, 8.353, 13.716], [5.21, 6.528, 7.753], [1.281, 7.84, 10.216], [8.2, 2.345, 11.833], [7.77, 8.082, 8.246], [5.693, 7.971, 10.602], [9.441, 6.897, 9.826], [9.162, 8.438, 5.998], [3.307, 0.58, 8.126], [7.985, 6.809, 9.187], [8.651, 9.575, 13.726], [9.285, 3.478, 11.428], [0.934, 4.253, 6.22], [1.094, 3.413, 12.814], [4.21, 3.451, 9.012], [6.878, 0.517, 9.87], [5.479, 7.949, 12.174], [1.505, 8.78, 8.998], [5.178, 7.325, 13.716], [0.987, 2.714, 5.598], [4.516, 3.575, 10.59], [1.383, 4.032, 7.749], [1.86, 5.415, 5.586], [4.829, 0.07, 7.874], [1.075, 3.098, 10.231], [3.646, 6.701, 13.519], [2.594, 0.757, 6.671], [7.766, 3.491, 6.666], [8.722, 1.838, 13.286], [0.278, 0.039, 5.79], [2.464, 6.873, 6.057], [2.994, 9.6, 15.276], [0.528, 1.597, 7.98], [0.035, 6.973, 10.993], [1.073, 1.298, 6.45], [0.66, 0.16, 16.399], [1.233, 5.908, 14.308], [8.656, 5.006, 20.236], [2.629, 8.664, 23.941], [1.159, 8.667, 22.547], [10.13, 0.004, 20.629], [9.13, 8.675, 22.34], [2.631, 1.662, 23.94], [9.225, 8.676, 20.112], [4.6, 2.198, 15.841], [4.769, 1.872, 18.499], [1.484, 10.415, 24.361], [5.216, 9.666, 17.916], [2.63, 5.16, 23.938], [10.547, 3.413, 22.825], [3.136, 6.706, 16.108], [7.884, 5.165, 23.925], [3.928, 6.912, 24.31], [5.293, 6.914, 22.835], [3.718, 1.592, 20.302], [3.927, 10.413, 24.316], [10.428, 3.517, 20.673], [7.239, 8.836, 19.596], [6.516, 0.589, 14.349], [9.13, 1.664, 22.343], [5.291, 6.938, 20.773], [1.162, 5.162, 22.542], [5.291, 10.414, 22.837], [10.354, 5.963, 15.736], [0.646, 9.005, 14.187], [3.822, 7.424, 18.659], [0.528, 7.77, 16.505], [3.876, 8.668, 22.355], [9.344, 9.624, 18.288], [9.552, 6.772, 20.482], [5.14, 3.33, 20.652], [2.674, 3.276, 19.974], [6.405, 8.665, 22.541], [5.294, 3.413, 22.834], [6.484, 3.138, 19.123], [10.463, 1.871, 18.455], [6.408, 1.662, 22.548], [2.298, 9.118, 17.509], [10.549, 6.914, 22.823], [1.783, 7.157, 18.208], [9.18, 6.917, 24.293], [6.737, 10.412, 24.359], [7.882, 8.665, 23.926], [9.133, 5.166, 22.34], [1.137, 3.93, 18.915], [1.483, 3.414, 24.361], [9.179, 10.417, 24.303], [3.88, 1.661, 22.354], [2.27, 0.489, 19.68], [0.848, 10.309, 18.53], [7.82, 3.203, 20.672], [7.885, 1.663, 23.93], [10.545, 10.417, 22.828], [3.928, 3.41, 24.31], [5.229, 8.668, 19.804], [9.278, 1.837, 20.196], [6.408, 5.165, 22.54], [6.738, 3.418, 24.356], [1.486, 6.911, 24.356], [1.931, 5.692, 19.622], [9.178, 3.416, 24.296], [4.439, 8.28, 16.695], [3.879, 5.16, 22.354], [9.069, 3.045, 16.92], [1.161, 1.665, 22.546], [6.739, 6.916, 24.354], [6.108, 7.332, 16.979], [2.354, 2.979, 17.348], [7.132, 3.178, 17.106], [0.246, 3.461, 15.499], [8.567, 1.003, 15.995], [4.034, 2.892, 17.259], [1.647, 3.278, 14.512], [5.15, 8.638, 14.681], [6.984, 5.108, 19.15], [0.722, 8.392, 19.381], [4.357, 1.742, 12.582], [7.376, 10.158, 17.748], [8.692, 4.874, 16.04], [6.536, 5.381, 16.328], [9.444, 4.166, 18.528], [8.145, 0.604, 14.394], [7.707, 1.405, 18.957], [5.026, 10.455, 20.691], [0.902, 5.411, 17.387], [4.771, 4.395, 17.738], [4.052, 5.295, 20.042], [4.264, 0.63, 14.389], [2.19, 1.759, 14.566], [1.389, 9.296, 15.818], [9.185, 7.152, 14.563]]}, "notes_on_the_results": {"known_limit": "Where our DFT code holds a lanthanide's 4f shell in the core, it uses pslibrary's PAW files with an added f projector. That projector was set by agreement with VASP, so a repeat in VASP isn't wholly independent. "}, "run_times": ["melt and quench of 2 cells with the learned potential PET-MAD, 64 runs (168 atoms): 2,543 to 5,725 s each on 4 vCPUs (AMD EPYC, Intel Xeon).", "r²SCAN relaxation in our DFT code, 128 runs (168 atoms): 115 to 1,198 s each on 16 vCPUs (AMD EPYC, Intel Xeon).", "HSE06 single point in our DFT code, 4 runs (168 atoms): 693 to 1,513 s each on 16 vCPUs (AMD EPYC, Intel Xeon)."]}